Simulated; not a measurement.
{"formula": "MnFe2I8", "space_group": "C2/m", "property": "relaxed structure and formation energy", "method": {"name": "r²SCAN+U+rVV10 (U = 1.7 eV on Mn and 2.5 eV on Fe)", "program": "dft", "known_error": "On oxides and halides with a U in our tests, it missed measured formation enthalpies by 0.03 eV per atom and volumes by 2% on average. Its competing phases and elements may have used any of our builds. Put on one zero, their energies agreed within 0.13 meV per atom in nine of ten, but about one magnetic run in fifty ended in another state."}, "notes": ["A learned potential took the relaxation's first steps, and DFT finished it. No distortion of lower symmetry was looked for, except any that an order of spins or orbitals brings, so the crystal may be unstable against one.", "The values with spin–orbit coupling rest on a further run, with no atom moved and the spins started along c. All the others leave it out.", "The hull is built from a list of measured and predicted phases of these elements, in the same method. Most of those were relaxed by a learned potential and then loosely by DFT, which in a few left the potential's cell as it was.", "The energies of the metals with a U, and of O₂, F₂ and Cl₂, each have a shift that is fitted to measured formation enthalpies.", "A label such as I1 counts that element's sites, in the structure's order.", "The formation energy is relative to Mn's fitted energy, Fe's fitted energy and solid I₂.", "Its gap is called direct or indirect in the zone of the magnetic cell, which is twice as large as the crystal's primitive cell and folds its bands.", "In our tests on five chlorides and bromides, the gap in r²SCAN with a U was up to 1.5 eV too narrow.", "With spin–orbit coupling a gap in r²SCAN+U+rVV10 is usually too narrow, so it needn't be nearer the real one than the gap without.", "r²SCAN+U+rVV10 can choose the wrong magnetic order, or give one to a crystal that really has none."], "caution": "Some of these results are doubtful; see the notes after them.", "structure": {"cell": {"a": 14.426, "b": 8.526, "c": 6.811, "beta": 92.02}, "sites": [["Mn", "2a", 0, 0, 0], ["Fe", "4i", 0.1722, 0, 0.6245], ["I", "4i", 0.1711, 0, 0.2471], ["I", "4i", 0.339, 0, 0.7395], ["I", "8j", 0.0832, 0.2384, 0.7593]], "relaxed_in": "r²SCAN+U+rVV10 (U = 1.7 eV on Mn and 2.5 eV on Fe)", "before_relaxation": {"source": "a calculated one from the Alexandria database", "space_group": "C2/m", "cell": {"a": 12.816, "b": 11.447, "c": 6.903, "beta": 92.17}, "sites": [["Mn", "2a", 0, 0, 0], ["Fe", "4i", 0.1984, 0, 0.6322], ["I", "4i", 0.1944, 0, 0.2593], ["I", "4i", 0.3861, 0, 0.7443], ["I", "8j", 0.0984, 0.1774, 0.7683]]}}, "values": {"formation_energy_eV_per_atom": -0.39, "energy_above_hull_meV_per_atom": 77, "band_gap_eV": 1.27, "gap_is_direct": false, "least_direct_gap_eV": 1.35, "density_g_per_cm3": 4.69, "volume_Å3_per_atom": 38.06, "magnetic_order": "antiferromagnetic", "kind_of_order_is_decided_in_this_method": true, "net_moment_μB_per_formula_unit": 0.0, "formation_energy_with_spin_orbit_eV_per_atom": -0.38, "band_gap_with_spin_orbit_eV": 1.17, "dimensions_of_bonding": 1, "is_polar": false, "nearest_neighbours_Å": {"Fe–I": 2.5, "Mn–I": 2.9}, "neighbours": {"Mn": "6 I (4 at 2.90 and 2 at 2.94 Å) [MnI₆ octahedron]", "Fe": "4 I (1 at 2.50, 1 at 2.57 and 2 at 2.59 Å) [FeI₄ tetrahedron, angles 103 to 112°]", "I1": "1 Fe at 2.57 Å and 1 Mn at 2.94 Å (Fe–I–Mn 123°)", "I2": "1 Fe at 2.50 Å", "I3": "1 Fe at 2.59 Å and 1 Mn at 2.90 Å (Fe–I–Mn 83°)"}, "shortest_distances_of_other_pairs_Å": {"Mn–Fe": 3.63}, "lowest_mixture_of_other_formulas": [{"formula": "FeI2", "space_group": "C2/m", "share_of_atoms": 0.545, "formation_energy_eV_per_atom": -0.431, "structure_is_from": "the Materials Project"}, {"formula": "MnI2", "space_group": "P-3m1", "share_of_atoms": 0.273, "formation_energy_eV_per_atom": -0.848, "structure_is_from": "the Materials Project"}, {"formula": "I2", "share_of_atoms": 0.182}], "energy_above_that_mixture_meV_per_atom": 77}, "notes_on_the_results": {"notes": ["The crystal's relaxation moved far from the starting structure.", "Through its 6 I, Mn shares edges with 2 Fe, and corners with 2 Fe. Through its 4 I, Fe shares an edge with 1 Mn, and a corner with 1 Mn.", "The strongest bonds, judged by their lengths, form chains, and the shortest contact between those is I–I at 4.17 Å.", "Another structure of this formula, one from Alexandria in space group C2/m too, lies 1 meV per atom above the crystal, which counts as a tie, and its volume is about 2% larger.", "Occupations of the d shells' natural orbitals, out of 1 for each spin, with U = 2.5 eV on Fe and 1.7 eV on Mn: Mn, majority 1.00 × 3, 0.99 × 2 and minority 0.12, 0.11, 0.03 × 2, 0.02; Fe, majority 1.00 × 5 and minority 0.34, 0.33, 0.27, 0.14, 0.10.", "Its band edges weren't searched for again with spin–orbit coupling, so its gap with that may be too wide."]}, "run_times": {"relaxation_and_ground_state": ["The learned potential PET-OMat, first guess at the structure, which DFT may not use (11 atoms): 7 s on 4 vCPUs (AMD EPYC).", "r²SCAN+U+rVV10 single point, 8 runs (11 atoms, spin-polarised): from 19 s to 40 s (both of those: 24 k-points, light settings) on 4 vCPUs (Intel Xeon), summing to 4.2 min.", "r²SCAN+U+rVV10 single point, 17 runs (spin-polarised, light settings): from 11 s (11 atoms, 48 k-points) to 31 s (11 atoms, 54 k-points) on 16 vCPUs (Intel Xeon), summing to 5.3 min.", "r²SCAN+U+rVV10 relaxation, 5 runs (spin-polarised): from 14 s (11 atoms, 24 k-points, 2 steps) to 99 s (22 atoms, 12 k-points, 6 steps) on 16 vCPUs (Intel Xeon), summing to 4.8 min.", "r²SCAN+U+rVV10 single point with band energies, 4 runs (22 atoms, spin-polarised): from 37 s (48 k-points, bands at 10 k-points) to 2.5 min (48 k-points, bands at 63 k-points) on 16 vCPUs (Intel Xeon), summing to 5.8 min.", "r²SCAN+U+rVV10+SOC single point with band energies (22 atoms, 8 k-points, bands at 11 k-points): 90 s on 16 vCPUs (Intel Xeon).", "Together these used 5.0 vCPU-hours."]}}